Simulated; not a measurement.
{"formula": "ScHf3N2", "space_group": "P-3m1", "property": "orbital make-up of the electronic states", "method": {"name": "r²SCAN, with Löwdin's projections of the states", "program": "our DFT code", "known_error": "In our tests on 61 crystals, our DFT code and VASP agreed within 0.05 eV on a centre and 1 point on a share nine times in ten, but another choice of orbitals often changes a share by 10 to 60% of itself, and typically moves a centre by 0.1 eV, or by 0.3 for an early metal's d and 0.7 for a metal's p."}, "notes": ["Our DFT code projects the states on free atoms' orbitals, made orthogonal by Löwdin's method, and our own script averages over energy, so counts and shares are approximate.", "A shell's centre is the mean energy of the middle 80% of its filled states, over all its element's atoms, and its marks are the means around their 10% and 90% points. Its count includes its share of the bonds, so a formally empty shell has one too.", "What a shell has below the lowest energy that is counted, as in the 2s bands of N, O and F, is left out, so its count can be short.", "Energies are from the Fermi level, and states are counted down to −12 eV. A shell may have gaps between its marks, so its centre is a mean and needn't be a level. Weight in a distant band can pull a mark far out, and the centre too.", "Densities of states are of both spins, and are converged to about 5%, except beside narrow peaks and in dips. Those at the Fermi level are averaged over about 0.1 eV, so beside a steep edge they take in its tail.", "The rest of the states lies in shells that aren't named, such as most elements' outer s, or in no orbital, as between the atoms. Most metals' empty p shells aren't projected on, so their neighbours' counts and shares take in part of that weight.", "The d shell of Sc is wide enough to take in part of the neighbours' states, so its weight in the filled states and at the Fermi level can be too high.", "These states are calculated without spin–orbit coupling, which would split Hf 5d."], "structure": {"cell": {"a": 6.456, "c": 5.189}, "sites": [["Sc", "2d", "1/3", "2/3", 0.2448], ["Hf", "6i", 0.1671, 0.8329, 0.7602], ["N", "1a", 0, 0, 0], ["N", "3e", 0.5, 0, 0]], "relaxed_in": "r²SCAN", "starting_structure": "a calculated one from the Alexandria database"}, "values": {"filled_shells": {"Sc 3d": {"electrons_per_atom": 1.7, "centre_eV": -1.89, "lower_mark_eV": -5.4, "upper_mark_eV": -0.2}, "Hf 5d": {"electrons_per_atom": 2.7, "centre_eV": -2.22, "lower_mark_eV": -5.8, "upper_mark_eV": -0.3}, "N 2p": {"electrons_per_atom": 4.1, "centre_eV": -5.05, "lower_mark_eV": -6.3, "upper_mark_eV": -3.3}}, "states_at_the_fermi_level_per_eV_per_atom": 0.79, "mean_states_per_eV_per_atom_in_ranges_from_the_fermi_level": {"−1.5 to 0 eV": 0.71, "−0.3 to 0 eV": 0.75, "0 to 0.3 eV": 0.62, "0 to 1.5 eV": 0.37}, "shares_at_the_fermi_level_percent": {"Hf 5d": 64, "Sc 3d": 17, "N 2p": 7, "the rest": 12}, "states_at_the_fermi_level_per_eV_per_atom_of_its_element": {"Sc 3d": 0.82, "Hf 5d": 1.01, "N 2p": 0.16}}, "ground_state": {"method": "r²SCAN", "program": "our DFT code", "energy_above_hull_meV_per_atom": 100, "magnetic_order": "none"}, "notes_on_the_results": {"notes": ["Within 1.5 eV of the Fermi level the density of states, per eV and atom and averaged over about 0.1 eV, is highest (1.15) at −0.95 eV. It stays above half of that from −1.18 to −0.48 eV. Within 1.5 eV of the Fermi level it is lowest (0.21) at +1.05 eV."]}, "run_times": {"this_property": ["Our DFT code, r²SCAN single point with density of states (12 atoms, 7×7×7 k-mesh, 1,872-point k-mesh for the density of states, spin-polarised): 38 s on 16 vCPUs (AMD EPYC)."]}}